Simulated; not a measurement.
{"formula": "Hf2TiZn6", "space_group": "P6/mmm", "property": "Bader charges", "method": {"name": "r²SCAN, with Bader's analysis of the density", "program": "our DFT code", "known_error": "In our tests on over 100 crystals, our DFT code's and VASP's mean charges of an element differed by 0.01 e in the median, and by about 0.3 e at most, in perchlorates, where our DFT code's match a calculation with all the electrons."}, "notes": ["A Bader charge is not an oxidation state: in a salt it's usually smaller, and in an alloy it also counts how the atoms share the space.", "Our own script averages the atoms' charges, and gives any maximum of the density on a bond between two like atoms of a non-metal or metalloid to those atoms.", "Electrons between the atoms, as in an electride, count as an atom's unless the density has a maximum there.", "The values leave out spin–orbit coupling.", "The remaining notes are on the crystal's structure and ground state.", "r²SCAN can give a metal moments that are too large, or that the real one lacks, and can choose the wrong order."], "caution": "The crystal's structure or ground state is in some doubt; see the notes after the results.", "values": {"mean_charges_e": {"Hf": 1.32, "Ti": 1.24, "Zn": -0.65}, "mean_basin_volumes_Å3": {"Hf": 15.4, "Ti": 12.3, "Zn": 16.9}}, "structure": {"cell": {"a": 7.381, "c": 3.06}, "sites": [["Hf", "2c", "1/3", "2/3", 0], ["Ti", "1a", 0, 0, 0], ["Zn", "6k", 0.3303, 0, 0.5]], "relaxed_in": "r²SCAN", "starting_structure": "a calculated one from the Alexandria database"}, "ground_state": {"method": "r²SCAN", "program": "our DFT code", "energy_above_hull_meV_per_atom": 40, "magnetic_order": "antiferromagnetic", "kind_of_order_is_decided_in_this_method": false}, "notes_on_the_results": {"notes": ["The remaining notes are on the crystal's structure and ground state.", "The magnetic order is undecided, since the lowest states are too close to rank with confidence."]}, "run_times": {"this_property": ["Our DFT code, r²SCAN single point with Bader charges (36 atoms, 192 k-points, spin-polarised): 7.1 min on 16 vCPUs (AMD EPYC)."]}}